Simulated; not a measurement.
{"formula": "CaCuP", "space_group": "P6_3/mmc", "property": "Seebeck coefficient against doping and temperature", "of": {"carriers": "electrons"}, "method": {"name": "Boltzmann equation at a constant relaxation time, on r²SCAN's bands with spin–orbit coupling", "program": "The DFT code and BoltzTraP2 26.3.1", "known_error": "In our tests on six undoped semimetals at 300 K, it had the wrong sign in four, and missed the measured coefficients by 9 to 177 μV/K. In later tests with the DFT code on ScAs and WSi₂, whose bands overlap by over 1 eV, it had the right signs, and missed their small coefficients by up to 7 μV/K. In our tests on 18 doped crystals with gaps under 1 eV in r²SCAN, it missed 76 measured coefficients by 24 μV/K in the median, and nine in ten by under 100."}, "notes": ["BoltzTraP2 interpolated the bands from 219 k-points that symmetry leaves distinct, and misses further points near the edges by about 2 meV.", "Each mass is that of one parabolic band with as many electrons and the same conductivity or Seebeck coefficient. Those are of the electrons alone, and count the undoped crystal's own among them.", "The values without an axis are for grains of all orientations side by side.", "While one sign of carrier conducts, the coefficient depends on how the relaxation time changes with energy, and not on its length. The second set of values has scattering in proportion to the density of states, which in doped crystals missed measurements by more, nearly always falling short, and sometimes had the wrong sign. Among undoped semimetals it had the measured sign in CoSi, NbP, NbAs, TaAs and ScAs, but on r²SCAN's bands not in Fe₂VAl.", "Doping only moves the Fermi level in the static crystal's bands, which is crude at 10²¹ per cm³. Phonon drag and polarons are left out, and whether the crystal can be so doped or so heated isn't calculated."], "caution": "Some of these results are doubtful; see the notes after them.", "values": {"net_doping_per_cm3": [1e+18, 1e+19, 1e+20, 1e+21], "seebeck_coefficient_microvolt_per_K": {"300 K": [11, -3, -103, -81], "600 K": [21, 14, -49, -132], "900 K": [23, 20, -17, -148]}, "seebeck_coefficient_with_scattering_by_density_of_states_microvolt_per_K": {"300 K": [85, 90, 112, -42], "600 K": [79, 81, 95, 24], "900 K": [74, 75, 84, 75]}, "seebeck_coefficient_by_axis_microvolt_per_K": {"a": {"300 K": [29, 17, -83, -79], "600 K": [41, 36, -21, -123], "900 K": [48, 45, 14, -130]}, "c": {"300 K": [-108, -125, -175, -87], "600 K": [-126, -134, -188, -155], "900 K": [-146, -151, -187, -192]}}, "conductivity_over_relaxation_time_1e18_per_ohm_m_s": {"300 K": [5.0, 5.0, 5.9, 32], "600 K": [11, 11, 11, 32], "900 K": [18, 18, 17, 32]}, "conductivity_over_relaxation_time_by_axis_1e18_per_ohm_m_s": {"a": {"300 K": [6.6, 6.4, 7.0, 36], "600 K": [14, 14, 13, 34], "900 K": [23, 23, 22, 35]}, "c": {"300 K": [1.9, 2.1, 3.7, 26], "600 K": [4.1, 4.1, 5.5, 27], "900 K": [6.7, 6.8, 8.0, 28]}}, "undoped_seebeck_coefficient_microvolt_per_K": {"300 K": 13, "600 K": 21, "900 K": 24}, "undoped_seebeck_coefficient_with_scattering_by_density_of_states_microvolt_per_K": {"300 K": 84, "600 K": 79, "900 K": 74}, "undoped_seebeck_coefficient_by_axis_microvolt_per_K": {"a": {"300 K": 30, "600 K": 42, "900 K": 48}, "c": {"300 K": -106, "600 K": -125, "900 K": -146}}, "undoped_conductivity_over_relaxation_time_1e18_per_ohm_m_s": {"300 K": 5.0, "600 K": 11, "900 K": 18}, "undoped_conductivity_over_relaxation_time_by_axis_1e18_per_ohm_m_s": {"a": {"300 K": 6.6, "600 K": 14, "900 K": 23}, "c": {"300 K": 1.9, "600 K": 4.0, "900 K": 6.7}}, "undoped_carriers_of_each_sign_per_cm3": {"300 K": 3.3e+19, "600 K": 7.7e+19, "900 K": 1.4e+20}, "fermi_level_above_the_conduction_band_bottom_eV": {"300 K": [-0.03, -0.02, 0.01, 0.12], "600 K": [-0.07, -0.07, -0.04, 0.1], "900 K": [-0.12, -0.11, -0.08, 0.07]}, "conductivity_mass_in_electron_masses": {"300 K": [0.81, 0.81, 0.82, 0.87], "600 K": [0.87, 0.87, 0.87, 0.92], "900 K": [0.94, 0.94, 0.94, 0.98]}, "seebeck_mass_in_electron_masses": {"300 K": [2.9, 2.9, 2.9, 2.9], "600 K": [2.9, 2.9, 2.9, 2.9], "900 K": [2.9, 2.9, 2.9, 2.9]}, "highest_power_factor_over_relaxation_time_1e10_W_per_m_K2_s": {"300 K": 23, "600 K": 55, "900 K": 71}, "doping_at_that_power_factor_per_cm3": {"300 K": 6e+20, "600 K": 1e+21, "900 K": 1e+21}, "seebeck_coefficient_at_that_power_factor_microvolt_per_K": {"300 K": -107, "600 K": -132, "900 K": -148}, "overlap_of_these_bands_eV": 0.07}, "structure": {"cell": {"a": 4.01, "c": 7.895}, "sites": [["Ca", "2a", 0, 0, 0], ["Cu", "2c", "1/3", "2/3", 0.25], ["P", "2d", "1/3", "2/3", 0.75]], "relaxed_in": "r²SCAN", "starting_structure": "a calculated one from the Materials Project"}, "ground_state": {"method": "r²SCAN", "program": "dft", "energy_above_hull_meV_per_atom": 0, "magnetic_order": "none"}, "notes_on_the_results": {"notes": ["The undoped crystal's own electrons and holes change the coefficient by 10 μV/K or more up to 10²⁰ per cm³ at 300 K, up to 10²¹ at 600 K and up to 10²¹ at 900 K, and the second set's often at heavier doping and lower temperature too. Those values, of which some even have their sign reversed, hang on the overlap, and on giving electrons and holes the same relaxation time. r²SCAN can close a real gap. HSE06 gives these bands a gap of 0.40 eV.", "The bands have an overlap of 0.07 eV, against a gap or overlap of under 0.05 eV without spin–orbit coupling. A narrow gap or an overlap can change much with the method, and these results with it.", "Within 0.3 eV of their bottom, the conduction bands have minima at a point near k = (0.5, 0, 0.29) (6 valleys). Here k is in the reciprocal axes of the conventional cell. Valleys with a barrier of under 15 meV between them count as one.", "If the real crystal has a gap, even HSE06 may leave it too narrow or closed, since the structure was relaxed without one, which can move the bonds that set it.", "The undoped values hang on the overlap, and the coefficient above all on the assumption that electrons and holes have the same relaxation time.", "The highest power factor is sought among the dopings of 10¹⁷ to 10²¹ per cm³ that give the coefficient the carriers' own sign, and leave the Fermi level within 0.5 eV of the overlap. At 600 and 900 K it is still rising at one of those limits.", "The remaining notes are on the crystal's structure and ground state.", "The ground state's bands, in r²SCAN, touch or overlap only slightly, and that functional can close a real gap."]}, "run_times": {"this_property": ["r²SCAN+SOC single point with band energies, 4 runs (6 atoms, 600 k-points): from 8 s (bands at 9 k-points) to 19 s (bands at 110 k-points) on 16 vCPUs (AMD EPYC), summing to 49 s.", "BoltzTraP2, band interpolation and Boltzmann transport (6 atoms, 6 bands, 219 irreducible k-points): 23 s on 4 vCPUs (AMD EPYC).", "BoltzTraP2, band interpolation and search for valleys (6 atoms, 6 bands, 219 irreducible k-points): 19 s on 4 vCPUs (AMD EPYC).", "Together these used 16 vCPU-minutes."]}}